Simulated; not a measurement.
{"material": "amorphous Hf₀.₉Al₀.₁O₁.₉₅ on 4H-SiC", "family": "amorphous insulators on GaN and silicon carbide", "design": {"channel": "4H-SiC", "host": "Hf", "guest": "Al", "share": 0.1, "nitrogen": 0}, "what": "one periodic stack of amorphous Hf₀.₉Al₀.₁O₁.₉₅ and 4H-SiC(0001), with two interfaces", "formula": "Al4Hf31C120H24O80Si120", "method": "Quenched from the melt with the learned potential PET-MAD, and partly relaxed in r²SCAN with the channel's inner planes held. The barriers use this stack's line-up, HSE06 edges for the channel, and dielectric-dependent PBE0 edges for the vibrating glass. The channel is two mirrored halves, whose backs are capped with hydrogen and face each other across a gap.", "check_against_measurements": {"summary": "Barriers for holes were compared with 18 photoemission values from three groups, mostly of simple oxides on GaN. A change of insulator within one group's values was 0.63 eV off, against 1.03 eV for predicting no change, but among the metal oxides alone it was hardly better than predicting no change. Barriers for electrons failed the same check (1.6 eV off, no better than no change), and oxynitrides, the interface's own dipole and the other properties are unchecked.", "properties": {"barrier for holes": {"bar": "missed, with an error in a change of 0.63 eV, where 0.5 was allowed and predicting no change gives 1.03", "least_change_taken_as_resolved": "0.65 eV"}}, "failed": {"barrier for electrons": "an error in a change of 1.63 eV, against a bar of 0.50 and 1.60 for predicting no change"}}, "known_limit": "Against 12 measured cases on GaN and SiC, ten of this method's conduction edges were within about 0.8 eV, as often high as low. MgO's was about 3 eV too low, and that of an oxide of Al and Ti 1.5 eV too high. So a change in the barrier for electrons between insulators was no better than predicting none.", "caveats": ["By our own rule, a cell is partly crystallised if its cations' strongest Bragg peak is over half a perfect crystal's. Glassy ones have 0.15 to 0.4 of it, and some lie between.", "The hybrid's gaps of these glasses can miss those of real films by about 2 eV either way. Silica's is 9.9 eV against a measured 8.9 (Afanas'ev and Stesmans, 2000), and MgO's barriers on GaN are 2.3 eV for holes and 0.1 for electrons, against a measured 1.2 and 2.8 (Supardan and colleagues, 2019)."], "against_photoemission": "This very pair wasn't compared. In the check's HfO₂ on 4H-SiC, the insulator's conduction edge over the channel's valence edge is 0.23 eV above one group's measured value, and the barrier for holes is 0.57 eV above one group's measured value. This design may miss by another amount.", "quench_ps": 13.8, "partly_crystallised": false, "strongest_bragg_peak_of_the_cations": 0.209, "barriers_ev": {"electrons": 0.684, "holes": 2.246}, "r2scan_gap_at_one_k_point_ev": 3.058, "largest_force_left_ev_angstrom": 0.117, "structure_from_learned_potential": {"lattice_angstrom": [[9.228, 5.328, 0.0], [-9.228, 5.328, 0.0], [0.0, 0.0, 44.591]], "sites_fractional": [["Si", 0.0045, 0.5057, 0.615], ["Si", 0.1664, 0.8394, 0.6135], ["Si", 0.0048, 0.0091, 0.6132], ["Si", 0.1689, 0.338, 0.6134], ["Si", 0.335, 0.6755, 0.6137], ["Si", 0.3346, 0.1727, 0.6149], ["Si", 0.503, 0.5123, 0.6161], ["Si", 0.6682, 0.8411, 0.6132], ["Si", 0.5017, 0.0101, 0.6172], ["Si", 0.6662, 0.3407, 0.6158], ["Si", 0.835, 0.6726, 0.6138], ["Si", 0.8336, 0.1731, 0.6164], ["C", 0.1672, 0.6723, 0.6004], ["C", 0.3349, 0.0053, 0.6009], ["C", 0.1713, 0.1739, 0.5994], ["C", 0.3356, 0.5078, 0.6009], ["C", 0.5006, 0.8425, 0.6006], ["C", 0.5009, 0.342, 0.6016], ["C", 0.6684, 0.6732, 0.6], ["C", 0.8359, 0.0085, 0.601], ["C", 0.6679, 0.1735, 0.602], ["C", 0.8358, 0.5036, 0.6013], ["C", 0.0009, 0.8388, 0.5999], ["C", 0.9998, 0.3372, 0.601], ["Si", 0.1666, 0.6674, 0.558], ["Si", 0.334, 0.0009, 0.5584], ["Si", 0.1679, 0.1679, 0.5577], ["Si", 0.3342, 0.5013, 0.5583], ["Si", 0.4998, 0.8354, 0.5583], ["Si", 0.5, 0.3351, 0.5587], ["Si", 0.6666, 0.6673, 0.558], ["Si", 0.8338, 0.002, 0.5583], ["Si", 0.6668, 0.1677, 0.5589], ["Si", 0.8335, 0.4999, 0.5585], ["Si", 0.0001, 0.8341, 0.5578], ["Si", 0.9991, 0.3335, 0.5584], ["C", 0.1667, 0.5, 0.5441], ["C", 0.3333, 0.8333, 0.5441], ["C", 0.1667, 1.0, 0.5441], ["C", 0.3333, 0.3333, 0.5441], ["C", 0.5, 0.6667, 0.5441], ["C", 0.5, 0.1667, 0.5441], ["C", 0.6667, 0.5, 0.5441], ["C", 0.8333, 0.8333, 0.5441], ["C", 0.6667, 1.0, 0.5441], ["C", 0.8333, 0.3333, 0.5441], ["C", 0.0, 0.6667, 0.5441], ["C", 0.0, 0.1667, 0.5441], ["Si", 0.1667, 0.5, 0.5016], ["Si", 0.3333, 0.8333, 0.5016], ["Si", 0.1667, 1.0, 0.5016], ["Si", 0.3333, 0.3333, 0.5016], ["Si", 0.5, 0.6667, 0.5016], ["Si", 0.5, 0.1667, 0.5016], ["Si", 0.6667, 0.5, 0.5016], ["Si", 0.8333, 0.8333, 0.5016], ["Si", 0.6667, 1.0, 0.5016], ["Si", 0.8333, 0.3333, 0.5016], ["Si", 0.0, 0.6667, 0.5016], ["Si", 0.0, 0.1667, 0.5016], ["C", 0.1667, 0.6667, 0.4875], ["C", 0.3333, 0.0, 0.4875], ["C", 0.1667, 0.1667, 0.4875], ["C", 0.3333, 0.5, 0.4875], ["C", 0.5, 0.8333, 0.4875], ["C", 0.5, 0.3333, 0.4875], ["C", 0.6667, 0.6667, 0.4875], ["C", 0.8333, 0.0, 0.4875], ["C", 0.6667, 0.1667, 0.4875], ["C", 0.8333, 0.5, 0.4875], ["C", 0.0, 0.8333, 0.4875], ["C", 0.0, 0.3333, 0.4875], ["Si", 0.1667, 0.6667, 0.4452], ["Si", 0.3333, 0.0, 0.4452], ["Si", 0.1667, 0.1667, 0.4452], ["Si", 0.3333, 0.5, 0.4452], ["Si", 0.5, 0.8333, 0.4452], ["Si", 0.5, 0.3333, 0.4452], ["Si", 0.6667, 0.6667, 0.4452], ["Si", 0.8333, 0.0, 0.4452], ["Si", 0.6667, 0.1667, 0.4452], ["Si", 0.8333, 0.5, 0.4452], ["Si", 0.0, 0.8333, 0.4452], ["Si", 0.0, 0.3333, 0.4452], ["C", 1.0, 0.5, 0.4312], ["C", 0.1667, 0.8333, 0.4312], ["C", 0.0, 0.0, 0.4312], ["C", 0.1667, 0.3333, 0.4312], ["C", 0.3333, 0.6667, 0.4312], ["C", 0.3333, 0.1667, 0.4312], ["C", 0.5, 0.5, 0.4312], ["C", 0.6667, 0.8333, 0.4312], ["C", 0.5, 1.0, 0.4312], ["C", 0.6667, 0.3333, 0.4312], ["C", 0.8333, 0.6667, 0.4312], ["C", 0.8333, 0.1667, 0.4312], ["Si", 1.0, 0.5, 0.3887], ["Si", 0.1667, 0.8333, 0.3887], ["Si", 0.0, 0.0, 0.3887], ["Si", 0.1667, 0.3333, 0.3887], ["Si", 0.3333, 0.6667, 0.3887], ["Si", 0.3333, 0.1667, 0.3887], ["Si", 0.5, 0.5, 0.3887], ["Si", 0.6667, 0.8333, 0.3887], ["Si", 0.5, 1.0, 0.3887], ["Si", 0.6667, 0.3333, 0.3887], ["Si", 0.8333, 0.6667, 0.3887], ["Si", 0.8333, 0.1667, 0.3887], ["C", 0.1667, 0.6667, 0.3746], ["C", 0.3333, 0.0, 0.3746], ["C", 0.1667, 0.1667, 0.3746], ["C", 0.3333, 0.5, 0.3746], ["C", 0.5, 0.8333, 0.3746], ["C", 0.5, 0.3333, 0.3746], ["C", 0.6667, 0.6667, 0.3746], ["C", 0.8333, 0.0, 0.3746], ["C", 0.6667, 0.1667, 0.3746], ["C", 0.8333, 0.5, 0.3746], ["C", 0.0, 0.8333, 0.3746], ["C", 0.0, 0.3333, 0.3746], ["H", 0.1667, 0.6667, 0.3506], ["H", 0.3333, 0.0, 0.3506], ["H", 0.1667, 0.1667, 0.3506], ["H", 0.3333, 0.5, 0.3506], ["H", 0.5, 0.8333, 0.3506], ["H", 0.5, 0.3333, 0.3506], ["H", 0.6667, 0.6667, 0.3506], ["H", 0.8333, 0.0, 0.3506], ["H", 0.6667, 0.1667, 0.3506], ["H", 0.8333, 0.5, 0.3506], ["H", 0.0, 0.8333, 0.3506], ["H", 0.0, 0.3333, 0.3506], ["Si", 0.9942, 0.4949, 0.999], ["Si", 0.1658, 0.8334, 0.0003], ["Si", 0.9982, 0.9993, 0.9992], ["Si", 0.1583, 0.3324, 0.0014], ["Si", 0.3334, 0.6724, 0.9976], ["Si", 0.3302, 0.1656, 0.0007], ["Si", 0.4951, 0.4965, 0.0003], ["Si", 0.6652, 0.8308, 0.9994], ["Si", 0.4985, 0.0027, 0.0004], ["Si", 0.6642, 0.3351, 0.9998], ["Si", 0.8351, 0.6669, 0.0004], ["Si", 0.8292, 0.1645, 0.9996], ["C", 0.1639, 0.6643, 0.0124], ["C", 0.3307, 0.9994, 0.0145], ["C", 0.1632, 0.167, 0.0142], ["C", 0.3296, 0.502, 0.013], ["C", 0.4992, 0.8344, 0.0135], ["C", 0.4971, 0.3324, 0.0144], ["C", 0.665, 0.6633, 0.0135], ["C", 0.8313, 0.9984, 0.0134], ["C", 0.6649, 0.168, 0.0137], ["C", 0.8326, 0.5001, 0.0142], ["C", 0.9997, 0.834, 0.0142], ["C", 0.9944, 0.3318, 0.0146], ["Si", 0.1663, 0.666, 0.0558], ["Si", 0.3328, 0.9998, 0.0567], ["Si", 0.1658, 0.1665, 0.0565], ["Si", 0.3328, 0.501, 0.0561], ["Si", 0.4998, 0.8334, 0.0561], ["Si", 0.4997, 0.3333, 0.0566], ["Si", 0.6664, 0.6659, 0.0562], ["Si", 0.833, 0.9997, 0.056], ["Si", 0.6665, 0.167, 0.0562], ["Si", 0.8335, 0.5001, 0.0564], ["Si", 0.0, 0.8336, 0.0565], ["Si", 0.9988, 0.3332, 0.0567], ["C", 0.1667, 0.5, 0.0705], ["C", 0.3333, 0.8333, 0.0705], ["C", 0.1667, 1.0, 0.0705], ["C", 0.3333, 0.3333, 0.0705], ["C", 0.5, 0.6667, 0.0705], ["C", 0.5, 0.1667, 0.0705], ["C", 0.6667, 0.5, 0.0705], ["C", 0.8333, 0.8333, 0.0705], ["C", 0.6667, 1.0, 0.0705], ["C", 0.8333, 0.3333, 0.0705], ["C", 0.0, 0.6667, 0.0705], ["C", 0.0, 0.1667, 0.0705], ["Si", 0.1667, 0.5, 0.1129], ["Si", 0.3333, 0.8333, 0.1129], ["Si", 0.1667, 1.0, 0.1129], ["Si", 0.3333, 0.3333, 0.1129], ["Si", 0.5, 0.6667, 0.1129], ["Si", 0.5, 0.1667, 0.1129], ["Si", 0.6667, 0.5, 0.1129], ["Si", 0.8333, 0.8333, 0.1129], ["Si", 0.6667, 1.0, 0.1129], ["Si", 0.8333, 0.3333, 0.1129], ["Si", 0.0, 0.6667, 0.1129], ["Si", 0.0, 0.1667, 0.1129], ["C", 0.1667, 0.6667, 0.1271], ["C", 0.3333, 0.0, 0.1271], ["C", 0.1667, 0.1667, 0.1271], ["C", 0.3333, 0.5, 0.1271], ["C", 0.5, 0.8333, 0.1271], ["C", 0.5, 0.3333, 0.1271], ["C", 0.6667, 0.6667, 0.1271], ["C", 0.8333, 0.0, 0.1271], ["C", 0.6667, 0.1667, 0.1271], ["C", 0.8333, 0.5, 0.1271], ["C", 0.0, 0.8333, 0.1271], ["C", 0.0, 0.3333, 0.1271], ["Si", 0.1667, 0.6667, 0.1694], ["Si", 0.3333, 0.0, 0.1694], ["Si", 0.1667, 0.1667, 0.1694], ["Si", 0.3333, 0.5, 0.1694], ["Si", 0.5, 0.8333, 0.1694], ["Si", 0.5, 0.3333, 0.1694], ["Si", 0.6667, 0.6667, 0.1694], ["Si", 0.8333, 0.0, 0.1694], ["Si", 0.6667, 0.1667, 0.1694], ["Si", 0.8333, 0.5, 0.1694], ["Si", 0.0, 0.8333, 0.1694], ["Si", 0.0, 0.3333, 0.1694], ["C", 1.0, 0.5, 0.1834], ["C", 0.1667, 0.8333, 0.1834], ["C", 0.0, 0.0, 0.1834], ["C", 0.1667, 0.3333, 0.1834], ["C", 0.3333, 0.6667, 0.1834], ["C", 0.3333, 0.1667, 0.1834], ["C", 0.5, 0.5, 0.1834], ["C", 0.6667, 0.8333, 0.1834], ["C", 0.5, 1.0, 0.1834], ["C", 0.6667, 0.3333, 0.1834], ["C", 0.8333, 0.6667, 0.1834], ["C", 0.8333, 0.1667, 0.1834], ["Si", 1.0, 0.5, 0.2259], ["Si", 0.1667, 0.8333, 0.2259], ["Si", 0.0, 0.0, 0.2259], ["Si", 0.1667, 0.3333, 0.2259], ["Si", 0.3333, 0.6667, 0.2259], ["Si", 0.3333, 0.1667, 0.2259], ["Si", 0.5, 0.5, 0.2259], ["Si", 0.6667, 0.8333, 0.2259], ["Si", 0.5, 1.0, 0.2259], ["Si", 0.6667, 0.3333, 0.2259], ["Si", 0.8333, 0.6667, 0.2259], ["Si", 0.8333, 0.1667, 0.2259], ["C", 0.1667, 0.6667, 0.24], ["C", 0.3333, 0.0, 0.24], ["C", 0.1667, 0.1667, 0.24], ["C", 0.3333, 0.5, 0.24], ["C", 0.5, 0.8333, 0.24], ["C", 0.5, 0.3333, 0.24], ["C", 0.6667, 0.6667, 0.24], ["C", 0.8333, 0.0, 0.24], ["C", 0.6667, 0.1667, 0.24], ["C", 0.8333, 0.5, 0.24], ["C", 0.0, 0.8333, 0.24], ["C", 0.0, 0.3333, 0.24], ["H", 0.1667, 0.6667, 0.264], ["H", 0.3333, 0.0, 0.264], ["H", 0.1667, 0.1667, 0.264], ["H", 0.3333, 0.5, 0.264], ["H", 0.5, 0.8333, 0.264], ["H", 0.5, 0.3333, 0.264], ["H", 0.6667, 0.6667, 0.264], ["H", 0.8333, 0.0, 0.264], ["H", 0.6667, 0.1667, 0.264], ["H", 0.8333, 0.5, 0.264], ["H", 0.0, 0.8333, 0.264], ["H", 0.0, 0.3333, 0.264], ["O", 0.1107, 0.2576, 0.9054], ["O", 0.9372, 0.8867, 0.6978], ["O", 0.0417, 0.665, 0.8556], ["O", 0.9434, 0.7021, 0.8003], ["O", 0.8801, 0.0027, 0.759], ["Hf", 0.4226, 0.9081, 0.7897], ["O", 0.683, 0.2521, 0.8552], ["O", 0.1578, 0.4763, 0.8201], ["O", 0.5326, 0.3518, 0.7026], ["O", 0.358, 0.4868, 0.913], ["Hf", 0.1346, 0.982, 0.6797], ["O", 0.4401, 0.9988, 0.7482], ["Hf", 0.591, 0.2203, 0.7474], ["O", 0.2521, 0.9497, 0.7893], ["O", 0.3264, 0.1727, 0.9643], ["O", 0.3731, 0.6928, 0.7732], ["O", 0.9771, 0.4743, 0.9617], ["O", 0.7411, 0.5779, 0.851], ["Hf", 0.5546, 0.5245, 0.7776], ["O", 0.3521, 0.2392, 0.9028], ["O", 0.1166, 0.0936, 0.795], ["O", 0.748, 0.7119, 0.7626], ["O", 0.0751, 0.5166, 0.7081], ["O", 0.9015, 0.1653, 0.8269], ["O", 0.2563, 0.0148, 0.8475], ["Hf", 0.0975, 0.273, 0.8069], ["O", 0.5152, 0.1589, 0.8012], ["Hf", 0.5165, 0.7208, 0.6795], ["O", 0.4738, 0.486, 0.9629], ["O", 0.1605, 0.8365, 0.6512], ["Hf", 0.0168, 0.8469, 0.9349], ["O", 0.416, 0.4946, 0.7449], ["Hf", 0.0377, 0.3473, 0.6799], ["O", 0.6587, 0.9139, 0.7039], ["O", 0.2098, 0.3824, 0.7075], ["O", 0.6591, 0.8103, 0.9634], ["O", 0.1696, 0.8357, 0.7088], ["O", 0.1713, 0.8359, 0.9628], ["Hf", 0.3126, 0.3651, 0.8738], ["O", 0.1388, 0.1172, 0.7257], ["O", 0.1433, 0.2217, 0.8492], ["O", 0.6804, 0.4414, 0.7655], ["Hf", 0.9352, 0.8866, 0.7922], ["O", 0.5094, 0.0463, 0.8998], ["Al", 0.0062, 0.1635, 0.7394], ["Hf", 0.3743, 0.6136, 0.8172], ["O", 0.6689, 0.3978, 0.9012], ["O", 0.4972, 0.8218, 0.9119], ["O", 0.5098, 0.0338, 0.6541], ["O", 0.8345, 0.168, 0.9632], ["Hf", 0.0874, 0.864, 0.8682], ["O", 0.3366, 0.1029, 0.7033], ["O", 0.8882, 0.4292, 0.8232], ["Hf", 0.9668, 0.2869, 0.9308], ["Hf", 0.5156, 0.2218, 0.8818], ["Hf", 0.937, 0.0727, 0.8698], ["O", 0.0173, 0.8456, 0.7533], ["O", 0.0278, 0.5116, 0.6525], ["Hf", 0.6977, 0.5315, 0.6813], ["O", 0.1999, 0.8859, 0.9078], ["O", 0.3474, 0.6949, 0.7079], ["O", 0.4864, 0.0067, 0.9639], ["Al", 0.4989, 0.1822, 0.6764], ["O", 0.753, 0.2292, 0.7688], ["O", 0.633, 0.6579, 0.704], ["O", 0.9193, 0.414, 0.9055], ["O", 0.6072, 0.9779, 0.8096], ["O", 0.5147, 0.5405, 0.6531], ["O", 0.337, 0.1623, 0.6517], ["O", 0.0715, 0.5898, 0.7655], ["O", 0.0936, 0.3221, 0.7622], ["Hf", 0.1843, 0.6938, 0.6823], ["O", 0.6367, 0.1801, 0.7039], ["Hf", 0.5243, 0.6686, 0.933], ["O", 0.3498, 0.4026, 0.8027], ["O", 0.4346, 0.5777, 0.8582], ["Hf", 0.0719, 0.6161, 0.8128], ["Hf", 0.8379, 0.4766, 0.8657], ["O", 0.831, 0.6623, 0.6499], ["Hf", 0.329, 0.1545, 0.8126], ["O", 0.9981, 0.955, 0.8965], ["Al", 0.729, 0.0931, 0.6893], ["Hf", 0.2298, 0.5402, 0.7417], ["Hf", 0.7879, 0.8463, 0.7253], ["Hf", 0.2948, 0.3094, 0.9397], ["O", 0.1643, 0.336, 0.6497], ["O", 0.5912, 0.6719, 0.8108], ["O", 0.6575, 0.8467, 0.6492], ["Hf", 0.6652, 0.707, 0.8581], ["O", 0.4354, 0.2994, 0.8485], ["O", 0.8378, 0.1845, 0.6546], ["O", 0.9204, 0.6708, 0.9074], ["O", 0.8227, 0.1184, 0.9024], ["O", 0.3454, 0.6956, 0.9602], ["O", 0.336, 0.6861, 0.6512], ["Al", 0.6375, 0.9841, 0.8944], ["Hf", 0.2353, 0.9879, 0.7445], ["O", 0.1418, 0.3275, 0.9638], ["O", 0.3846, 0.2207, 0.7588], ["Hf", 0.7278, 0.1951, 0.8134], ["O", 0.6589, 0.6849, 0.9021], ["O", 0.9081, 0.179, 0.7085], ["Hf", 0.8964, 0.6162, 0.7547], ["O", 0.0036, 0.9896, 0.9626], ["O", 0.6502, 0.3433, 0.653], ["O", 0.67, 0.3536, 0.9636], ["O", 0.8441, 0.5738, 0.7123], ["O", 0.299, 0.7555, 0.8227], ["Hf", 0.8207, 0.4928, 0.9351], ["O", 0.7095, 0.9212, 0.8654], ["Hf", 0.3605, 0.8785, 0.9332], ["O", 0.0286, 0.0233, 0.6487], ["O", 0.9254, 0.8956, 0.8404], ["O", 0.8559, 0.672, 0.963], ["Hf", 0.3418, 0.3044, 0.7207]]}, "structure_after_r2scan": {"lattice_angstrom": [[9.228, 5.328, 0.0], [-9.228, 5.328, 0.0], [0.0, 0.0, 44.591]], "sites_fractional": [["Si", 0.0035, 0.5005, 0.6149], ["Si", 0.1657, 0.8339, 0.6137], ["Si", 0.0047, 0.0042, 0.6139], ["Si", 0.1685, 0.334, 0.6133], ["Si", 0.3348, 0.6713, 0.6133], ["Si", 0.3339, 0.1676, 0.6153], ["Si", 0.5021, 0.5069, 0.6155], ["Si", 0.6677, 0.8365, 0.6134], ["Si", 0.5017, 0.0051, 0.6167], ["Si", 0.666, 0.3355, 0.6153], ["Si", 0.8338, 0.6678, 0.6139], ["Si", 0.8325, 0.1679, 0.6159], ["C", 0.1667, 0.668, 0.6004], ["C", 0.3341, 0.0008, 0.6011], ["C", 0.1703, 0.1695, 0.5998], ["C", 0.3348, 0.5036, 0.6007], ["C", 0.5008, 0.8384, 0.6005], ["C", 0.5003, 0.3373, 0.6015], ["C", 0.6681, 0.6695, 0.6], ["C", 0.8358, 0.0039, 0.6012], ["C", 0.6676, 0.1693, 0.6015], ["C", 0.8354, 0.4999, 0.6012], ["C", 0.0003, 0.8347, 0.6002], ["C", 0.9993, 0.3329, 0.6008], ["Si", 0.1664, 0.6667, 0.5579], ["Si", 0.3337, 1.0, 0.5585], ["Si", 0.1677, 0.167, 0.5579], ["Si", 0.334, 0.5006, 0.5581], ["Si", 0.4998, 0.8347, 0.5582], ["Si", 0.4997, 0.3341, 0.5587], ["Si", 0.6667, 0.6668, 0.558], ["Si", 0.8339, 0.001, 0.5584], ["Si", 0.6668, 0.1669, 0.5587], ["Si", 0.8336, 0.4993, 0.5585], ["Si", 1.0, 0.8335, 0.558], ["Si", 0.999, 0.3327, 0.5583], ["C", 0.1667, 0.5, 0.5441], ["C", 0.3333, 0.8333, 0.5441], ["C", 0.1667, 1.0, 0.5441], ["C", 0.3333, 0.3333, 0.5441], ["C", 0.5, 0.6667, 0.5441], ["C", 0.5, 0.1667, 0.5441], ["C", 0.6667, 0.5, 0.5441], ["C", 0.8333, 0.8333, 0.5441], ["C", 0.6667, 1.0, 0.5441], ["C", 0.8333, 0.3333, 0.5441], ["C", 0.0, 0.6667, 0.5441], ["C", 0.0, 0.1667, 0.5441], ["Si", 0.1667, 0.5, 0.5016], ["Si", 0.3333, 0.8333, 0.5016], ["Si", 0.1667, 1.0, 0.5016], ["Si", 0.3333, 0.3333, 0.5016], ["Si", 0.5, 0.6667, 0.5016], ["Si", 0.5, 0.1667, 0.5016], ["Si", 0.6667, 0.5, 0.5016], ["Si", 0.8333, 0.8333, 0.5016], ["Si", 0.6667, 1.0, 0.5016], ["Si", 0.8333, 0.3333, 0.5016], ["Si", 0.0, 0.6667, 0.5016], ["Si", 0.0, 0.1667, 0.5016], ["C", 0.1667, 0.6667, 0.4875], ["C", 0.3333, 0.0, 0.4875], ["C", 0.1667, 0.1667, 0.4875], ["C", 0.3333, 0.5, 0.4875], ["C", 0.5, 0.8333, 0.4875], ["C", 0.5, 0.3333, 0.4875], ["C", 0.6667, 0.6667, 0.4875], ["C", 0.8333, 0.0, 0.4875], ["C", 0.6667, 0.1667, 0.4875], ["C", 0.8333, 0.5, 0.4875], ["C", 0.0, 0.8333, 0.4875], ["C", 0.0, 0.3333, 0.4875], ["Si", 0.1667, 0.6667, 0.4452], ["Si", 0.3333, 0.0, 0.4452], ["Si", 0.1667, 0.1667, 0.4452], ["Si", 0.3333, 0.5, 0.4452], ["Si", 0.5, 0.8333, 0.4452], ["Si", 0.5, 0.3333, 0.4452], ["Si", 0.6667, 0.6667, 0.4452], ["Si", 0.8333, 0.0, 0.4452], ["Si", 0.6667, 0.1667, 0.4452], ["Si", 0.8333, 0.5, 0.4452], ["Si", 0.0, 0.8333, 0.4452], ["Si", 0.0, 0.3333, 0.4452], ["C", 1.0, 0.5, 0.4312], ["C", 0.1667, 0.8333, 0.4312], ["C", 0.0, 0.0, 0.4312], ["C", 0.1667, 0.3333, 0.4312], ["C", 0.3333, 0.6667, 0.4312], ["C", 0.3333, 0.1667, 0.4312], ["C", 0.5, 0.5, 0.4312], ["C", 0.6667, 0.8333, 0.4312], ["C", 0.5, 1.0, 0.4312], ["C", 0.6667, 0.3333, 0.4312], ["C", 0.8333, 0.6667, 0.4312], ["C", 0.8333, 0.1667, 0.4312], ["Si", 1.0, 0.5, 0.3887], ["Si", 0.1667, 0.8333, 0.3887], ["Si", 0.0, 0.0, 0.3887], ["Si", 0.1667, 0.3333, 0.3887], ["Si", 0.3333, 0.6667, 0.3887], ["Si", 0.3333, 0.1667, 0.3887], ["Si", 0.5, 0.5, 0.3887], ["Si", 0.6667, 0.8333, 0.3887], ["Si", 0.5, 1.0, 0.3887], ["Si", 0.6667, 0.3333, 0.3887], ["Si", 0.8333, 0.6667, 0.3887], ["Si", 0.8333, 0.1667, 0.3887], ["C", 0.1667, 0.6667, 0.3746], ["C", 0.3333, 0.0, 0.3746], ["C", 0.1667, 0.1667, 0.3746], ["C", 0.3333, 0.5, 0.3746], ["C", 0.5, 0.8333, 0.3746], ["C", 0.5, 0.3333, 0.3746], ["C", 0.6667, 0.6667, 0.3746], ["C", 0.8333, 0.0, 0.3746], ["C", 0.6667, 0.1667, 0.3746], ["C", 0.8333, 0.5, 0.3746], ["C", 0.0, 0.8333, 0.3746], ["C", 0.0, 0.3333, 0.3746], ["H", 0.1667, 0.6667, 0.3506], ["H", 0.3333, 0.0, 0.3506], ["H", 0.1667, 0.1667, 0.3506], ["H", 0.3333, 0.5, 0.3506], ["H", 0.5, 0.8333, 0.3506], ["H", 0.5, 0.3333, 0.3506], ["H", 0.6667, 0.6667, 0.3506], ["H", 0.8333, 0.0, 0.3506], ["H", 0.6667, 0.1667, 0.3506], ["H", 0.8333, 0.5, 0.3506], ["H", 0.0, 0.8333, 0.3506], ["H", 0.0, 0.3333, 0.3506], ["Si", 0.9957, 0.4928, 0.9991], ["Si", 0.1674, 0.8314, 0.0007], ["Si", 0.9994, 0.9969, 0.9992], ["Si", 0.1595, 0.3297, 0.0014], ["Si", 0.3341, 0.6686, 0.9979], ["Si", 0.3314, 0.1632, 0.0012], ["Si", 0.4958, 0.4938, 0.0007], ["Si", 0.6655, 0.828, 0.9991], ["Si", 0.499, 0.9997, 0.0003], ["Si", 0.6653, 0.3336, 0.9998], ["Si", 0.836, 0.6646, 0.0003], ["Si", 0.8301, 0.1621, 0.9995], ["C", 0.1649, 0.6622, 0.0126], ["C", 0.3321, 0.9974, 0.0147], ["C", 0.164, 0.1647, 0.0143], ["C", 0.3303, 0.4994, 0.0131], ["C", 0.5002, 0.8321, 0.0135], ["C", 0.4983, 0.3304, 0.0146], ["C", 0.6659, 0.6614, 0.0134], ["C", 0.8318, 0.996, 0.0131], ["C", 0.6656, 0.1661, 0.0134], ["C", 0.8337, 0.4984, 0.0142], ["C", 0.0006, 0.8319, 0.0141], ["C", 0.9954, 0.3295, 0.0146], ["Si", 0.1663, 0.6655, 0.0559], ["Si", 0.3331, 0.9995, 0.0567], ["Si", 0.1657, 0.166, 0.0565], ["Si", 0.3327, 0.5004, 0.0561], ["Si", 0.5, 0.833, 0.056], ["Si", 0.5, 0.333, 0.0566], ["Si", 0.6666, 0.6655, 0.0562], ["Si", 0.833, 0.9992, 0.0559], ["Si", 0.6665, 0.1666, 0.0561], ["Si", 0.8336, 0.4998, 0.0564], ["Si", 0.0001, 0.8331, 0.0565], ["Si", 0.9989, 0.3327, 0.0566], ["C", 0.1667, 0.5, 0.0705], ["C", 0.3333, 0.8333, 0.0705], ["C", 0.1667, 1.0, 0.0705], ["C", 0.3333, 0.3333, 0.0705], ["C", 0.5, 0.6667, 0.0705], ["C", 0.5, 0.1667, 0.0705], ["C", 0.6667, 0.5, 0.0705], ["C", 0.8333, 0.8333, 0.0705], ["C", 0.6667, 1.0, 0.0705], ["C", 0.8333, 0.3333, 0.0705], ["C", 0.0, 0.6667, 0.0705], ["C", 0.0, 0.1667, 0.0705], ["Si", 0.1667, 0.5, 0.1129], ["Si", 0.3333, 0.8333, 0.1129], ["Si", 0.1667, 1.0, 0.1129], ["Si", 0.3333, 0.3333, 0.1129], ["Si", 0.5, 0.6667, 0.1129], ["Si", 0.5, 0.1667, 0.1129], ["Si", 0.6667, 0.5, 0.1129], ["Si", 0.8333, 0.8333, 0.1129], ["Si", 0.6667, 1.0, 0.1129], ["Si", 0.8333, 0.3333, 0.1129], ["Si", 0.0, 0.6667, 0.1129], ["Si", 0.0, 0.1667, 0.1129], ["C", 0.1667, 0.6667, 0.1271], ["C", 0.3333, 0.0, 0.1271], ["C", 0.1667, 0.1667, 0.1271], ["C", 0.3333, 0.5, 0.1271], ["C", 0.5, 0.8333, 0.1271], ["C", 0.5, 0.3333, 0.1271], ["C", 0.6667, 0.6667, 0.1271], ["C", 0.8333, 0.0, 0.1271], ["C", 0.6667, 0.1667, 0.1271], ["C", 0.8333, 0.5, 0.1271], ["C", 0.0, 0.8333, 0.1271], ["C", 0.0, 0.3333, 0.1271], ["Si", 0.1667, 0.6667, 0.1694], ["Si", 0.3333, 0.0, 0.1694], ["Si", 0.1667, 0.1667, 0.1694], ["Si", 0.3333, 0.5, 0.1694], ["Si", 0.5, 0.8333, 0.1694], ["Si", 0.5, 0.3333, 0.1694], ["Si", 0.6667, 0.6667, 0.1694], ["Si", 0.8333, 0.0, 0.1694], ["Si", 0.6667, 0.1667, 0.1694], ["Si", 0.8333, 0.5, 0.1694], ["Si", 0.0, 0.8333, 0.1694], ["Si", 0.0, 0.3333, 0.1694], ["C", 1.0, 0.5, 0.1834], ["C", 0.1667, 0.8333, 0.1834], ["C", 0.0, 0.0, 0.1834], ["C", 0.1667, 0.3333, 0.1834], ["C", 0.3333, 0.6667, 0.1834], ["C", 0.3333, 0.1667, 0.1834], ["C", 0.5, 0.5, 0.1834], ["C", 0.6667, 0.8333, 0.1834], ["C", 0.5, 1.0, 0.1834], ["C", 0.6667, 0.3333, 0.1834], ["C", 0.8333, 0.6667, 0.1834], ["C", 0.8333, 0.1667, 0.1834], ["Si", 1.0, 0.5, 0.2259], ["Si", 0.1667, 0.8333, 0.2259], ["Si", 0.0, 0.0, 0.2259], ["Si", 0.1667, 0.3333, 0.2259], ["Si", 0.3333, 0.6667, 0.2259], ["Si", 0.3333, 0.1667, 0.2259], ["Si", 0.5, 0.5, 0.2259], ["Si", 0.6667, 0.8333, 0.2259], ["Si", 0.5, 1.0, 0.2259], ["Si", 0.6667, 0.3333, 0.2259], ["Si", 0.8333, 0.6667, 0.2259], ["Si", 0.8333, 0.1667, 0.2259], ["C", 0.1667, 0.6667, 0.24], ["C", 0.3333, 0.0, 0.24], ["C", 0.1667, 0.1667, 0.24], ["C", 0.3333, 0.5, 0.24], ["C", 0.5, 0.8333, 0.24], ["C", 0.5, 0.3333, 0.24], ["C", 0.6667, 0.6667, 0.24], ["C", 0.8333, 0.0, 0.24], ["C", 0.6667, 0.1667, 0.24], ["C", 0.8333, 0.5, 0.24], ["C", 0.0, 0.8333, 0.24], ["C", 0.0, 0.3333, 0.24], ["H", 0.1667, 0.6667, 0.264], ["H", 0.3333, 0.0, 0.264], ["H", 0.1667, 0.1667, 0.264], ["H", 0.3333, 0.5, 0.264], ["H", 0.5, 0.8333, 0.264], ["H", 0.5, 0.3333, 0.264], ["H", 0.6667, 0.6667, 0.264], ["H", 0.8333, 0.0, 0.264], ["H", 0.6667, 0.1667, 0.264], ["H", 0.8333, 0.5, 0.264], ["H", 0.0, 0.8333, 0.264], ["H", 0.0, 0.3333, 0.264], ["O", 0.119, 0.2476, 0.9064], ["O", 0.9288, 0.8602, 0.6984], ["O", 0.0401, 0.6357, 0.8554], ["O", 0.9383, 0.6714, 0.7998], ["O", 0.8815, 0.9794, 0.7587], ["Hf", 0.4223, 0.8755, 0.7888], ["O", 0.6801, 0.2259, 0.8553], ["O", 0.1557, 0.4474, 0.8192], ["O", 0.5267, 0.3349, 0.7005], ["O", 0.3669, 0.4747, 0.912], ["Hf", 0.1279, 0.9629, 0.6803], ["O", 0.4421, 0.9721, 0.7478], ["Hf", 0.5915, 0.194, 0.748], ["O", 0.2548, 0.9202, 0.7888], ["O", 0.3283, 0.1673, 0.9649], ["O", 0.3751, 0.6655, 0.7724], ["O", 0.9808, 0.4715, 0.9618], ["O", 0.7405, 0.5514, 0.852], ["Hf", 0.5563, 0.4994, 0.7766], ["O", 0.3578, 0.2256, 0.9041], ["O", 0.1156, 0.0627, 0.7956], ["O", 0.748, 0.6873, 0.7612], ["O", 0.0719, 0.4945, 0.7079], ["O", 0.8994, 0.1361, 0.8256], ["O", 0.2431, 0.9783, 0.8466], ["Hf", 0.0974, 0.2444, 0.8064], ["O", 0.5164, 0.1354, 0.8008], ["Hf", 0.5132, 0.7042, 0.6786], ["O", 0.4741, 0.4803, 0.9634], ["O", 0.1583, 0.8238, 0.6513], ["Hf", 0.0215, 0.8422, 0.9357], ["O", 0.4124, 0.4659, 0.7447], ["Hf", 0.0313, 0.3272, 0.6795], ["O", 0.6503, 0.8955, 0.7042], ["O", 0.1981, 0.3498, 0.7078], ["O", 0.6586, 0.8046, 0.963], ["O", 0.1652, 0.8119, 0.7089], ["O", 0.1749, 0.8331, 0.9633], ["Hf", 0.3125, 0.3411, 0.8739], ["O", 0.1353, 0.0888, 0.7248], ["O", 0.1403, 0.197, 0.8496], ["O", 0.6819, 0.4167, 0.7646], ["Hf", 0.932, 0.8578, 0.7918], ["O", 0.5139, 0.0314, 0.9011], ["Al", 0.0044, 0.1395, 0.7381], ["Hf", 0.3725, 0.5822, 0.8168], ["O", 0.6761, 0.3819, 0.9013], ["O", 0.4967, 0.8051, 0.9116], ["O", 0.5121, 0.0254, 0.6537], ["O", 0.8356, 0.1642, 0.963], ["Hf", 0.0798, 0.8319, 0.8696], ["O", 0.3364, 0.0792, 0.7027], ["O", 0.8877, 0.3995, 0.8228], ["Hf", 0.9703, 0.2743, 0.9305], ["Hf", 0.5195, 0.2055, 0.8836], ["Hf", 0.9334, 0.0482, 0.8691], ["O", 0.0213, 0.8212, 0.7541], ["O", 0.0251, 0.5001, 0.6524], ["Hf", 0.6961, 0.5173, 0.6805], ["O", 0.2025, 0.8699, 0.9078], ["O", 0.3417, 0.6674, 0.7074], ["O", 0.4874, 0.9978, 0.9637], ["Al", 0.4978, 0.1696, 0.6759], ["O", 0.7534, 0.2015, 0.7688], ["O", 0.627, 0.6386, 0.7037], ["O", 0.9242, 0.4023, 0.9053], ["O", 0.6049, 0.9489, 0.8094], ["O", 0.5124, 0.5308, 0.6525], ["O", 0.337, 0.1553, 0.6521], ["O", 0.0721, 0.5639, 0.7651], ["O", 0.0922, 0.2944, 0.7619], ["Hf", 0.1801, 0.6735, 0.6818], ["O", 0.6364, 0.1647, 0.7038], ["Hf", 0.529, 0.6569, 0.9327], ["O", 0.3484, 0.3737, 0.8025], ["O", 0.4373, 0.5516, 0.8573], ["Hf", 0.0699, 0.5879, 0.8125], ["Hf", 0.8378, 0.4479, 0.8651], ["O", 0.8271, 0.6542, 0.65], ["Hf", 0.3261, 0.1215, 0.8132], ["O", 0.002, 0.9418, 0.8963], ["Al", 0.7231, 0.073, 0.6881], ["Hf", 0.2271, 0.5137, 0.7408], ["Hf", 0.7787, 0.8261, 0.7249], ["Hf", 0.2972, 0.3022, 0.9401], ["O", 0.165, 0.3311, 0.6497], ["O", 0.5925, 0.6441, 0.8099], ["O", 0.6566, 0.8399, 0.6496], ["Hf", 0.6705, 0.6869, 0.8575], ["O", 0.4304, 0.2659, 0.8492], ["O", 0.8349, 0.1734, 0.6541], ["O", 0.9294, 0.6649, 0.9076], ["O", 0.8275, 0.102, 0.9019], ["O", 0.3448, 0.6861, 0.9604], ["O", 0.3366, 0.6802, 0.6508], ["Al", 0.6394, 0.967, 0.8948], ["Hf", 0.2378, 0.9632, 0.7443], ["O", 0.1443, 0.3222, 0.9639], ["O", 0.383, 0.1922, 0.7578], ["Hf", 0.7244, 0.1664, 0.8134], ["O", 0.6637, 0.6707, 0.9018], ["O", 0.9032, 0.1529, 0.7075], ["Hf", 0.8997, 0.5941, 0.7534], ["O", 0.0066, 0.9865, 0.9626], ["O", 0.6517, 0.3333, 0.6525], ["O", 0.6729, 0.3534, 0.9636], ["O", 0.8404, 0.55, 0.7114], ["O", 0.2974, 0.7246, 0.8218], ["Hf", 0.8269, 0.4867, 0.9352], ["O", 0.7077, 0.9012, 0.8658], ["Hf", 0.362, 0.8641, 0.9338], ["O", 0.0273, 0.0133, 0.6498], ["O", 0.9129, 0.8612, 0.8409], ["O", 0.8588, 0.6682, 0.9628], ["Hf", 0.3378, 0.2781, 0.7201]]}, "definitions": "The barrier for holes is the channel's valence edge less the insulator's, and that for electrons is the insulator's conduction edge less the channel's. By our own rule, the glass's valence edge passes over one filled level for every 20 anions, which in oxides usually puts it 0.2 to 0.7 eV under the highest, and with nitrogen can put it further. Its conduction edge passes over up to as many empty levels that are spread over fewer than ten atoms.", "run_times": ["r²SCAN and HSE06 on the channel's crystal (8 atoms): 8 s on 16 vCPUs (Intel Xeon).", "melt, quench and vibrations of the glass with PET-MAD, 6 runs (103 atoms): 2,058 to 2,235 s each on 4 vCPUs (AMD EPYC).", "r²SCAN relaxation of the glass in the DFT code, 6 runs (103 atoms): 117 to 565 s each on 16 vCPUs (AMD EPYC, Intel Xeon).", "levels of the glass in the DFT code, once with HSE06 and twice with dielectric-dependent PBE0, 6 runs (103 atoms): 446 to 1,844 s each on 16 vCPUs (AMD EPYC, Intel Xeon).", "melt and quench of the insulator on the channel with PET-MAD, 10 runs (283 atoms): 1,104 to 4,761 s each on 16 vCPUs (AMD EPYC, Intel Xeon).", "r²SCAN relaxation of the stack in the DFT code, 10 runs (379 atoms): 245 to 524 s each on 16 vCPUs (AMD EPYC, Intel Xeon)."]}